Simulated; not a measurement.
{"formula": "LaNi5", "space_group": "P6/mmm", "property": "relaxed structure and ground state", "method": {"name": "AM05", "program": "VASP 6.6.1", "in_general": "The crystal is relaxed with density functional theory in VASP, a plane-wave PAW code, using AM05, a GGA functional, with spin. DFT starts from a learned potential's guess (PET-MAD or PET-OMat) where that lies near the starting structure, and from the starting structure too where the guess goes far. A few collinear magnetic orders are tried wherever a moment survives, and the relaxation keeps the starting symmetry unless such an order lowers it. All this is at 0 K, for perfectly ordered crystals, without zero-point energy, spin–orbit coupling, a Hubbard U or long-range dispersion forces. VASP gives the energies, forces and stresses, and our own optimiser moves the atoms and the cell, with the stress corrected for the finite cutoff."}, "values": {"volume_Å3_per_atom": 13.63, "density_g_per_cm3": 8.78, "formation_energy_eV_per_atom": -0.257, "band_gap_eV": 0.0, "magnetic_order": "ferromagnetic", "net_spin_moment_μB_per_formula_unit": 1.25, "largest_atomic_spin_moment_μB": 0.32}, "structure": {"cell": {"a": 4.909, "c": 3.92}, "sites": [["La", "1a", 0, 0, 0], ["Ni", "2c", "1/3", "2/3", 0], ["Ni", "3g", 0.5, 0, 0.5]], "relaxed_in": "AM05", "starting_structure": "a measured one from the Crystallography Open Database", "before_relaxation": {"space_group": "P6/mmm", "cell": {"a": 5.013, "c": 3.987}, "sites": [["La", "1a", 0, 0, 0], ["Ni", "2c", "1/3", "2/3", 0], ["Ni", "3g", 0.5, 0, 0.5]]}}, "measured": ["Measured at an unlisted temperature: a = 5.013 Å and c = 3.987 Å (Kisi et al., Journal of Alloys and Compounds, 1992; COD 1000025). The relaxed volume is 5.7% smaller."], "notes_on_the_results": {"notes": ["Relaxed LaNi₅: space group P6/mmm, 6 atoms in the primitive cell, 13.63 Å³ per atom, 8.78 g/cm³", "Neighbours: La has 18 Ni (6 at 2.83 and 12 at 3.14 Å) and 2 La at 3.92 Å. Ni1 has 9 Ni (6 at 2.42 and 3 at 2.83 Å) and 3 La at 2.83 Å. Ni2 has 8 Ni (4 at 2.42 and 4 at 2.45 Å) and 4 La at 3.14 Å [icosahedron].", "Formation energy: −0.257 eV per atom, from double hcp La (space group P6_3/mmc) and ferromagnetic fcc Ni (space group Fm-3m).", "Magnetism: undecided, since the lowest states are too close to rank with confidence. One has no moments, and the results here are for another, which is ferromagnetic, with a net moment of 1.25 μB per formula unit (μ₀M = 0.178 T). The moments within atomic spheres, whose radii are about 0.4 of each atom's shortest bond and so grow with it, are La −0.04, Ni1 0.24, Ni2 0.32 μB. DFT often gives a metal weak moments that the real one lacks, so these may not be real.", "This is the lowest state found from nine collinear starts. On the structure relaxed from parallel spins, rougher runs with fewer k-points give the states these energies in meV per Ni: parallel, 0; no moments, +2.7. With each relaxed and with the full k-points, the best other state lies 3.5 meV per Ni higher.", "Band gap (AM05): none, so it is a metal. The density of states at the Fermi level, averaged over about 0.1 eV, is 0.96 per eV per atom. Its spin polarisation is 19%, in favour of the minority spin."]}, "run_times": {"this_calculation": ["VASP, AM05 single point, 12 runs: from 45 s (6 atoms, 80 k-points, spin-polarised, light settings) to 12 min (12 atoms, 196 k-points, spin-polarised, light settings) on 16 vCPUs, summing to 40 min.", "The learned potential PET-OMat, finite-difference Hessian to precondition DFT's relaxation, 2 runs (6 atoms): 11 to 15 s each on 4 vCPUs (AMD EPYC).", "VASP, AM05 relaxation, 2 runs (6 atoms): 6.2 min (288 k-points, spin-polarised, 5 steps) and 11 min (640 k-points, 8 steps) on 16 vCPUs.", "VASP, AM05 single point with band energies (6 atoms, 640 k-points, bands at 148 k-points, spin-polarised): 8.2 min on 16 vCPUs (AMD EPYC).", "Together these used 17 vCPU-hours."]}}